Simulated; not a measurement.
{"title": "SiH₃* + H* → SiH₂* + H₂(g), at two bonded surface atoms (Ge–SiH₃ and Ge–H) on otherwise H-covered Ge(110)", "sort": "elimination from an adsorbed fragment", "process": "epitaxy on Ge from the vapour, or its doping, pretreatment or contamination", "equation": "SiH₃* + H* → SiH₂* + H₂(g)", "surface": "H-covered Ge(110): unreconstructed. Each dangling bond bears H, except at the reacting site. The site is two bonded surface atoms (Ge and Ge), of which the first bears SiH₃ and the second H. In the equation, * marks a group on the surface.", "series": [{"series": "elimination from an adsorbed fragment, as the crystal changes (reaction: SiH₃* + H* → SiH₂* + H₂(g); face: (110); cover of the other sites: H; site: two bonded surface atoms)", "what_changes": "the crystal", "here": "Ge, at two bonded surface atoms (Ge–SiH₃ and Ge–H)"}, {"series": "elimination from an adsorbed fragment, as the face changes (reaction: SiH₃* + H* → SiH₂* + H₂(g); crystal: Ge; cover of the other sites: H)", "what_changes": "the face", "here": "(110), at two bonded surface atoms (Ge–SiH₃ and Ge–H)"}, {"series": "elimination from an adsorbed fragment, as the reaction changes (crystal: Ge; face: (110); cover of the other sites: H; site: two bonded surface atoms)", "what_changes": "the reaction", "here": "SiH₃* + H* → SiH₂* + H₂(g), at two bonded surface atoms (Ge–SiH₃ and Ge–H)"}], "method": {"slab": "The slab has 5 atomic layers, and was built at the bulk's r²SCAN+rVV10 lattice constants. Its lowest layer is held, as is the underside's ending of H. The top's reconstruction and cover were chosen, and weren't tested against others. For this record DFT relaxed all but the 24 held atoms of the slab's 87 (Ge₆₀SiH₂₆), in a periodic cell of 12.00 by 11.31 Å at 90° (1.36 nm²) that is 30 Å high.", "dft": "Plane-wave PAW DFT in our DFT code, with a cutoff of 510 eV (around which the plane waves fade out), a 2×2 mesh of k-points shifted from Γ by 0.5 and 0.5 of a step, Gaussian smearing of 0.02 eV and a dipole correction. Each gas is one molecule in a box, at the same cutoff. Structures were converged on r²SCAN+rVV10's own forces, to 0.03 eV/Å unless a doubt says otherwise, by our optimiser, in which a learned potential only chooses the next point. Each energy is then a single point with a search for lower electronic states, magnetic ones included. The values in HSE06-D3(BJ), rev-vdW-DF2 and RPBE are such single points on r²SCAN+rVV10's structures, and not those methods' own minima or saddles. RPBE has no dispersion term, so can put a state that dispersion binds, as it does a large adsorbed molecule, far too high.", "search": "Paths were searched with the potential PET-MAD (PET-MAD-S 1.6, learned from r²SCAN without spin), with D3(BJ) added. From 6 choices of reacting atoms it relaxed 95 poses with the bonds half made, tried to climb from 3 of them to saddles, and drove the bonds from 10 other starts, and found 6 paths, repeats included. The choices were of these sorts: the group's H leaves with the other site's H; the group's H leaves with the other site's H, and its Si atom bonds to that site. One of the lowest paths was then tried in DFT. Each saddle has a negative curvature in DFT, and was followed down on both sides. A lower path, or another reaction altogether, may exist.", "zero_point_terms": "They are harmonic, from the vibrations of 12 atoms at and around the reacting bonds, with all the others held. Each is for r²SCAN+rVV10's own states, and needn't suit a method whose value is between others.", "warnings": "The optimiser's points go through the program's interface for dynamics, which can warn of a trajectory's energy whenever the search jumps to an unrelated structure. A real change of electronic state at a given structure shows against its single point, and is then listed as a doubt."}, "known_errors": ["This sort of step hasn't been checked against measurements. Where 17 of our saddles' energies from the gas were set against experiments, mostly for small molecules on silicon and metals, r²SCAN+rVV10 was off by 0.38 eV on average (70% of their mean size), and too low in 16. On the same structures the error was 0.30 eV (55%) in rev-vdW-DF2, 0.28 eV (51%) in RPBE.", "In 94 random steps of this kind, a second search with two to four times the tries found a path more than 0.1 eV lower, or one with no barrier, in 6, where barriers averaged 1.0 eV. Six slower ones hadn't ended, and neither search can find a mechanism that wasn't among its routes.", "On our structures, mostly of non-metals, VASP's single points repeated 133 of r²SCAN+rVV10's barriers to 0.008 eV on average (1% of their mean size), and 159 reaction energies to 0.012 eV (1%). A finer k-mesh moved such values by under 0.01 eV on average (under 1%), and by 0.17 eV at most.", "Energies are electronic ones, extrapolated to no smearing, with no zero-point, thermal or entropy terms and no spin–orbit coupling. They hold for this slab and coverage, and the slab's size wasn't varied for this case."], "doubts": ["Some of these results are doubtful; see the notes after them."], "reacting_bonds": {"site_and_mechanism": "the group's H leaves with the other site's H", "bonds_to_form": ["H86–H83"], "bonds_to_break": ["Si84–H86", "Ge4–H83"]}, "outcome": "One saddle was found on the path.", "values": [{"quantity": "barrier", "definition": "The energy of the saddle less that of the surface before the step.", "eV": {"r²SCAN+rVV10": 2.21, "HSE06-D3(BJ)": 2.23, "rev-vdW-DF2": 1.86, "RPBE": 1.96}, "agreement": "The slab's 3 methods with dispersion span 0.37 eV, or 17% of r²SCAN+rVV10's value.", "zero_point_term_to_add_eV": {"r²SCAN+rVV10": -0.13}}, {"quantity": "reverse barrier, with further reactions", "definition": "The energy of the saddle less that of the path's end. It isn't that of the equation as written, since other bonds have changed too (in the path's end, H81–Si84 formed).", "eV": {"r²SCAN+rVV10": 0.63, "HSE06-D3(BJ)": 0.62, "rev-vdW-DF2": 0.77, "RPBE": 0.84}, "agreement": "The slab's 3 methods with dispersion span 0.15 eV, or 24% of r²SCAN+rVV10's value.", "zero_point_term_to_add_eV": {"r²SCAN+rVV10": -0.02}}, {"quantity": "reaction energy, with further reactions", "definition": "The energy of the products apart less that of the surface before the step. It's negative where the step releases energy. The surface after was relaxed from this path's end, and may not be in its lowest form. It isn't that of the equation as written, since other bonds have changed too (in the surface after the step, H81–Si84 formed).", "eV": {"r²SCAN+rVV10": 1.64, "HSE06-D3(BJ)": 1.69, "rev-vdW-DF2": 1.14, "RPBE": 1.1}, "agreement": "The slab's 3 methods with dispersion agree on the sign, and span 0.55 eV, or 34% of r²SCAN+rVV10's value. RPBE, without dispersion, has the same sign as r²SCAN+rVV10.", "zero_point_term_to_add_eV": {"r²SCAN+rVV10": -0.16}}, {"quantity": "reaction energy to the lowest product found", "definition": "The same equation's energy, to the lowest product of a separate search over sites and conformers, which a learned potential proposed and DFT relaxed. No path to that product was calculated. This case's series take this value. Its route or site, before it relaxed: the group's H leaves with the other site's H, and its Si atom bonds to that site. In it Ge4 is bonded to Si84, Ge16, Ge7 and Ge8; Si84 is bonded to H85, H86, Ge8 and Ge4.", "eV": {"r²SCAN+rVV10": 1.56, "HSE06-D3(BJ)": 1.66, "rev-vdW-DF2": 1.45, "RPBE": 1.32}, "agreement": "The slab's 3 methods with dispersion agree on the sign, and span 0.21 eV, or 13% of r²SCAN+rVV10's value. RPBE, without dispersion, has the same sign as r²SCAN+rVV10."}, {"quantity": "reaction energy before anything leaves, with further reactions", "definition": "The energy of the path's end less that of the surface before the step. It isn't that of the equation as written, since other bonds have changed too (in the path's end, H81–Si84 formed).", "eV": {"r²SCAN+rVV10": 1.59, "HSE06-D3(BJ)": 1.62, "rev-vdW-DF2": 1.09, "RPBE": 1.12}, "agreement": "The slab's 3 methods with dispersion agree on the sign, and span 0.53 eV, or 33% of r²SCAN+rVV10's value. RPBE, without dispersion, has the same sign as r²SCAN+rVV10.", "zero_point_term_to_add_eV": {"r²SCAN+rVV10": -0.1}}, {"quantity": "desorption energy of what leaves, with further reactions", "definition": "The energy of the products apart less that of the path's end. It includes the surface's relaxation afterwards, and no barrier to it was searched for. It isn't that of the equation as written, since other bonds have changed too (in the surface after the step, H81–Si84 formed; in the path's end, H81–Si84 formed).", "eV": {"r²SCAN+rVV10": 0.05, "HSE06-D3(BJ)": 0.08, "rev-vdW-DF2": 0.05, "RPBE": -0.02}, "agreement": "The slab's 3 methods with dispersion agree on the sign, and span 0.03 eV.", "zero_point_term_to_add_eV": {"r²SCAN+rVV10": -0.06}}], "rate_constants": {"about": "log₁₀ of rates in s⁻¹ over one saddle at one site, by harmonic transition-state theory. Each takes its method's energies, and r²SCAN+rVV10's quantum vibrations of the atoms that the zero-point terms cover, with those under 50 cm⁻¹ raised to that. The spread is that of the methods with dispersion. It isn't the whole error, since tunnelling, other paths, anharmonic motion and the other atoms' entropy are left out. None is given where a barrier is too low for the theory, or from a molecule that the method binds by under 3kT. They haven't been checked against measurements, and aren't rates of growth or etching.", "tables": [{"of": "From the surface before the step over the saddle.", "rates": [{"celsius": 300, "log10_per_second": {"r²SCAN+rVV10": -5.8, "HSE06-D3(BJ)": -6.0, "rev-vdW-DF2": -2.7, "RPBE": -3.6}, "spread_in_decades": 3.3}, {"celsius": 400, "log10_per_second": {"r²SCAN+rVV10": -3.0, "HSE06-D3(BJ)": -3.1, "rev-vdW-DF2": -0.4, "RPBE": -1.1}, "spread_in_decades": 2.7}, {"celsius": 500, "log10_per_second": {"r²SCAN+rVV10": -0.9, "HSE06-D3(BJ)": -1.0, "rev-vdW-DF2": 1.4, "RPBE": 0.7}, "spread_in_decades": 2.4}]}]}, "states": {"about": "All of these are r²SCAN+rVV10's, unless a key names another method. An atom's number is its place in the cell, and a bonded neighbour is any atom within about 1.3 times the sum of the covalent radii, which at a saddle can be a mere contact. Energies count from the surface before the step, with any arriving gas far away. An imaginary wavenumber is from DFT's curvature along a direction that the optimiser's model gave, so its size is a lower limit. Stiff vibrations are the harmonic ones above 1300 cm⁻¹, of the atoms around the reacting bonds alone. Bader's charges are left out where their basins were doubtful, and on a slab with covalent bonds between like atoms, where their signs can mislead. Löwdin's are on another scale, and are too positive by the electrons that their orbitals miss, as their mean shows. A slab's gap and edges are those of the whole thin slab at its k-points, surface states and underside included, so they aren't the material's own. Those points omit Γ, so they can overstate even the slab's gap, and serve only to compare states. Where a molecule has no bound empty level, its LUMO is a state of its box. The dipole is the whole cell's, and is positive where its positive end is on top.", "in_order": [{"state": "the surface before the step", "is": "a minimum", "energy_eV": 0.0, "lengths_Å": {"H86–H83": 3.44, "Si84–H86": 1.49, "Ge4–H83": 1.54}, "stiff_vibrations_per_cm": [2035, 2039, 2051, 2197, 2206, 2238], "bonded_neighbours_Å": {"Ge4": "H83 1.54, Ge16 2.43, Ge7 2.43, Ge8 2.44", "H83": "Ge4 1.54", "Si84": "H85 1.48, H87 1.49, H86 1.49, Ge8 2.39", "H86": "Si84 1.49"}, "loewdin_charges_e": {"Ge4": 0.09, "H83": -0.03, "Si84": 0.43, "H86": -0.07, "mean of all atoms": 0.03}, "gap_eV": {"r²SCAN+rVV10": 2.11, "HSE06-D3(BJ)": 2.46}, "band_edges_from_the_vacuum_eV": {"r²SCAN+rVV10": {"highest_filled": -4.96, "lowest_empty": -2.86}, "HSE06-D3(BJ)": {"highest_filled": -5.13, "lowest_empty": -2.67}}, "dipole_e_Å": 0.0}, {"state": "the path's start", "is": "a minimum", "energy_eV": 0.0, "lengths_Å": {"H86–H83": 3.35, "Si84–H86": 1.49, "Ge4–H83": 1.54}}, {"state": "the saddle", "is": "a saddle", "energy_eV": 2.21, "lengths_Å": {"H86–H83": 0.83, "Si84–H86": 2.06, "Ge4–H83": 2.21}, "angles_deg": {"Si84–H86–H83": 133, "Ge4–H83–H86": 137}, "imaginary_wavenumber_per_cm": 313, "stiff_vibrations_per_cm": [1582, 2012, 2201, 2237, 2918], "bonded_neighbours_Å": {"Ge4": "Ge7 2.47, Ge8 2.49, Ge16 2.52", "H83": "H86 0.83", "Si84": "H85 1.48, H87 1.48, Ge8 2.35", "H86": "H83 0.83"}, "loewdin_charges_e": {"Ge4": -0.09, "H83": 0.07, "Si84": 0.44, "H86": -0.01, "mean of all atoms": 0.03}, "gap_eV": {"r²SCAN+rVV10": 1.15, "HSE06-D3(BJ)": 1.47}, "dipole_e_Å": 0.11}, {"state": "the path's end", "is": "a minimum", "energy_eV": 1.59, "lengths_Å": {"H86–H83": 0.74, "Si84–H86": 3.29, "Ge4–H83": 3.18}, "stiff_vibrations_per_cm": [1713, 2004, 2201, 2218, 4364], "bonded_neighbours_Å": {"Ge4": "Ge7 2.49, Ge16 2.52, Ge8 2.53", "H83": "H86 0.74", "Si84": "H85 1.48, H87 1.49, H81 1.55, Ge8 2.40", "H86": "H83 0.74"}, "loewdin_charges_e": {"Ge4": -0.12, "H83": 0.03, "Si84": 0.44, "H86": 0.04, "mean of all atoms": 0.03}, "gap_eV": {"r²SCAN+rVV10": 0.77, "HSE06-D3(BJ)": 1.06}, "dipole_e_Å": -0.03, "other_bonds_since_the_reactants": "H81–Si84 formed, and Ge11–H81 parted"}, {"state": "the surface after the step", "is": "a minimum", "stiff_vibrations_per_cm": [1727, 2007, 2201, 2217], "bonded_neighbours_Å": {"Ge4": "Ge7 2.49, Ge16 2.52, Ge8 2.52", "Si84": "H85 1.48, H87 1.49, H81 1.55, Ge8 2.39"}, "loewdin_charges_e": {"Ge4": -0.11, "Si84": 0.44, "mean of all atoms": 0.03}, "gap_eV": {"r²SCAN+rVV10": 0.74, "HSE06-D3(BJ)": 1.02}, "band_edges_from_the_vacuum_eV": {"r²SCAN+rVV10": {"highest_filled": -4.93, "lowest_empty": -4.19}, "HSE06-D3(BJ)": {"highest_filled": -5.05, "lowest_empty": -4.03}}, "dipole_e_Å": -0.04, "other_bonds_since_the_reactants": "H81–Si84 formed, and Ge11–H81 parted"}, {"state": "the leaving gas", "is": "a molecule of H₂", "lengths_Å": {"H86–H83": 0.74}, "stiff_vibrations_per_cm": [4432], "bonded_neighbours_Å": {"H83": "H86 0.74", "H86": "H83 0.74"}, "loewdin_charges_e": {"H83": 0.04, "H86": 0.04, "mean of all atoms": 0.04}, "homo_lumo_gap_eV": {"r²SCAN+rVV10": 10.91, "HSE06-D3(BJ)": 11.49}}]}, "structures": {"about": "Positions in Å of the reacting groups and the atoms that hold them, with the vacuum along +z. The slab is periodic in its plane, so two bonded atoms may be printed a cell apart. The minima and saddles are r²SCAN+rVV10's.", "the path's start": "Ge4 2.02 4.26 15.19; Ge7 0.01 5.64 15.19; Ge8 4.01 5.65 15.24; Ge16 2.00 2.83 13.22; H81 6.02 9.03 16.45; H83 2.01 3.36 16.44; Si84 4.19 6.62 17.41; H85 3.49 7.92 17.58; H86 3.60 5.63 18.35; H87 5.62 6.79 17.76", "the saddle": "Ge4 2.11 4.21 15.52; Ge7 0.11 5.63 15.22; Ge8 4.04 5.70 15.06; Ge16 2.00 2.91 13.37; H81 5.71 8.73 16.31; H83 2.86 4.79 17.51; Si84 4.42 6.93 17.02; H85 3.55 7.95 17.64; H86 3.30 5.40 17.84; H87 5.60 6.64 17.88", "the path's end": "Ge4 2.04 4.06 15.66; Ge7 0.13 5.60 15.24; Ge8 3.95 5.66 15.25; Ge16 2.00 2.98 13.39; H81 5.32 8.41 16.25; H83 3.34 4.55 18.52; Si84 4.63 7.21 16.94; H85 3.57 7.81 17.78; H86 3.71 4.88 19.08; H87 5.68 6.66 17.83"}, "notes_on_the_results": {"doubts": ["By the path's end, H81–Si84 formed, and Ge11–H81 parted too. The equation doesn't show that, and the energies include it."]}, "run_times": ["relaxations with the learned potential PET-MAD and D3(BJ) (87 atoms): 24 s on 8 vCPUs (AMD EPYC).", "search for the step's paths with the learned potential PET-MAD and D3(BJ) (87 atoms): 1,612 s on 16 vCPUs (AMD EPYC).", "r²SCAN+rVV10 relaxation in our DFT code, with the learned potential PET-MAD choosing the steps, 3 runs (85 to 87 atoms): 80 to 104 s each on 16 vCPUs (AMD EPYC, Intel Xeon).", "r²SCAN+rVV10 single point in our DFT code, with a search for lower electronic states, 7 runs (85 to 87 atoms): 145 to 982 s each on 16 vCPUs (AMD EPYC, Intel Xeon).", "r²SCAN+rVV10 search for saddles and their ends in our DFT code, with the learned potential PET-MAD choosing the steps (87 atoms): 760 s on 16 vCPUs (AMD EPYC).", "r²SCAN+rVV10 relaxation of a molecule in our DFT code, with the learned potential PET-MAD choosing the steps (2 atoms): 29 s on 8 vCPUs (Intel Xeon).", "r²SCAN+rVV10 single point of a molecule in our DFT code, with a search for lower electronic states (2 atoms): 45 s on 8 vCPUs (Intel Xeon).", "rev-vdW-DF2 single point of a molecule in our DFT code, with a search for lower electronic states (2 atoms): 23 s on 8 vCPUs (Intel Xeon).", "RPBE single point of a molecule in our DFT code, with a search for lower electronic states (2 atoms): 13 s on 8 vCPUs (Intel Xeon).", "HSE06-D3(BJ) single point of a molecule in our DFT code, with a search for lower electronic states (2 atoms): 23 s on 8 vCPUs (Intel Xeon).", "rev-vdW-DF2 single point in our DFT code, with a search for lower electronic states, 2 runs (85 to 87 atoms): 137 to 167 s each on 16 vCPUs (Intel Xeon).", "RPBE single point in our DFT code, with a search for lower electronic states, 2 runs (85 to 87 atoms): 133 to 373 s each on 16 vCPUs (Intel Xeon).", "HSE06-D3(BJ) single point in our DFT code, with a search for lower electronic states, 2 runs (85 to 87 atoms): 22 to 23 s each on one H100.", "rev-vdW-DF2 single points on 3 structures in our DFT code, with a search for lower electronic states (87 atoms): 434 s on 16 vCPUs (AMD EPYC).", "RPBE single points on 3 structures in our DFT code, with a search for lower electronic states (87 atoms): 453 s on 16 vCPUs (AMD EPYC).", "HSE06-D3(BJ) single points on 3 structures in our DFT code, with a search for lower electronic states (87 atoms): 66 s on one H100.", "r²SCAN+rVV10 force constants by finite differences in our DFT code, 4 runs (85 to 87 atoms): 917 to 1,587 s each on 16 vCPUs (AMD EPYC, Intel Xeon).", "r²SCAN+rVV10 force constants by finite differences in our DFT code (2 atoms): 55 s on 8 vCPUs (Intel Xeon).", "search for the lowest product with the learned potential PET-MAD and D3(BJ) (87 atoms): 244 s on 16 vCPUs (AMD EPYC).", "ωB97M-V single point in our DFT code, with a search for lower electronic states (85 atoms): 77 s on one H100."]}